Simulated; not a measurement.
{"formula": "CaSeO4", "space_group": "I4_1/a", "property": "point defect", "of": {"defect": "interstitial Ca"}, "method": {"name": "HSE06 supercell at one k-point, with the atoms held where r²SCAN left them after a search in PBEsol, and corrected for its size", "program": "VASP 6.6.1, with our DFT code for the band gap and the permittivities, and pydefect 0.10.1 for the correction"}, "notes": ["Charges from +2 to −4 were calculated, in a supercell of 60 atoms whose images lie 9.9 Å apart. There, at one mean-value k-point, away from Γ, VASP relaxed 15 defect structures with PBEsol, and then, with r²SCAN, the best at each charge that the defect held. A relaxation stops, often at its first step in the second functional, once it is predicted to gain under 4 meV more in the first or 8 meV in the second, and that gain is counted. One that runs out of steps may have up to 50 meV left. The size correction (after Kumagai and Oba) uses a static permittivity of 8.7 to 10.1 by axis.", "VASP then ran HSE06 on six of the defect's structures and on the perfect cell, with the atoms held. Those are the states that were stable in r²SCAN or might become so, and the hybrid hasn't tested any other charge. The valence-band top is the perfect cell's highest level, moved by r²SCAN's step from its k-point to the true top, and the gap of 5.8 eV is HSE06's by our DFT code.", "A charge more negative than 0 would be unusual for this defect, and isn't counted.", "Only its likeliest places were calculated, so a lower one may have been missed. Only the nearest neighbours are listed, so longer bonds may be left out.", "The remaining notes are on the crystal's structure and ground state.", "The gap in r²SCAN is typically 20 to 30% too narrow, by our tests."], "caution": "Some of these results are doubtful; see the notes after them.", "values": {"host_band_gap_eV": 5.78, "stable_charges": [2, 0], "further_charges_may_be_stable": true, "transition_levels": [{"charges": "+2/0", "above_valence_band_eV": 3.47, "below_conduction_band_eV": 2.3}]}, "structure": {"origin_choice": 2, "cell": {"a": 5.055, "c": 11.631}, "sites": [["Ca", "4a", 0, 0.25, 0.125], ["Se", "4b", 0, 0.25, 0.625], ["O", "16f", 0.1319, 0.009, 0.7014]], "relaxed_in": "r²SCAN", "starting_structure": "a calculated one from the Materials Project"}, "ground_state": {"method": "r²SCAN", "program": "our DFT code", "energy_above_hull_meV_per_atom": 0, "magnetic_order": "none"}, "notes_on_the_results": {"notes": ["The study in r²SCAN has these doubts. At a charge of −1, but for the move of the conduction-band bottom to HSE06's, electrons are bound hardly more deeply than in the perfect crystal, if at all, and may lie on the host. So that charge isn't counted. Whether a charge more negative than 0 is stable isn't known, since that turns on an energy that this method can't give. The hybrid ran only on its structures, so a level beside a charge of −1 isn't settled here either.", "As the Fermi level rises through the gap, the defect's charge seems to go from +2 to 0, then −1, then −2, then −3. (+2/0) lies 3.47 eV above the valence-band top and 2.30 eV below the conduction-band bottom. It takes more than one electron at once, but there the charge +1 lies 0.04 eV higher, so near that a negative U isn't shown. (0/−1) isn't settled, and came out 4.25 eV above the valence-band top and 1.53 eV below the conduction-band bottom. (−1/−2) isn't settled, and came out 4.52 eV above the valence-band top and 1.26 eV below the conduction-band bottom. (−2/−3) isn't settled, and came out 5.08 eV above the valence-band top and 0.70 eV below the conduction-band bottom.", "Counting from the valence-band top, the study from r²SCAN's energies, in the same gap, has (+2/+1) at 3.25 eV; (+1/0) at 3.29 eV; (0/−1) at 4.03 eV; (−1/−2) at 4.37 eV; (−2/−3) at 4.83 eV. Not all of that study's levels are settled.", "At a charge of +2, it has 6 O at 2.20 to 2.27 Å. At a charge of 0, it has 6 O at 2.17 to 2.38 Å, and one Se atom has moved 0.9 Å away from it. At a charge of −1, with one unpaired electron and 87% of the atoms' spin on two O and one Se, it has 6 O at 2.19 to 2.45 Å, and 4 O atoms have moved 0.8 to 0.9 Å off their sites. At a charge of −2, it has 6 O at 2.09 to 2.33 Å, and 4 O atoms have moved 0.7 to 0.9 Å off their sites. At a charge of −3, with one unpaired electron and 86% of the atoms' spin on two O and one Se, it has 6 O at 2.17 to 2.40 Å, and 2 O atoms have moved 1.0 Å away from it.", "At a charge of −3, HSE06 leaves a force of 0.8 eV/Å, net of any in the perfect cell, on an atom, so that state might gain up to some tenths of an eV by relaxing.", "At a charge of −1 or −2 or −3 the defect has more electrons than its kind usually holds. The extra electrons may be trapped on the host's atoms beside it, and no run shows whether they would be lower if trapped far away.", "HSE06 often makes so wide a gap too narrow, by a few tenths of an eV or, in the widest, by over 2 eV, so levels may lie further from one edge or both than is given, and one just inside the true gap may be missed.", "Another form of this crystal is 1 meV per atom lower, so this one may be unstable to a distortion that this supercell can't hold."], "on_the_method": {"known_error": "This sort of defect wasn't checked systematically, but donors' levels deeper than 0.1 eV were 0.3 eV from measured ones on average, and anion vacancies' 0.5 eV."}}, "run_times": {"this_property": ["Our DFT code, r²SCAN single point (12 atoms, 75 k-points): 6 s on 4 vCPUs (AMD EPYC).", "Our DFT code, HSE06 single point with band energies (12 atoms, 32 k-points, bands at 1 k-point): 21 s on 16 vCPUs (AMD EPYC).", "Our DFT code, r²SCAN single point with band energies (12 atoms, 128 k-points, bands at 4 k-points): 9 s on 4 vCPUs (AMD EPYC).", "Our DFT code, r²SCAN DFPT Γ-point phonons, permittivity and Born charges with their ground state (12 atoms, 75 k-points, further k-points of its own for the field's response): 24 s on 16 vCPUs (Intel Xeon).", "pydefect, finite-size charge corrections, 24 runs: 2 s each on 4 vCPUs, summing to 48 s.", "Its runs, timed or not, include those on the perfect crystal, and the semilocal search for the defect's structures."]}}